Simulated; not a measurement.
{"formula": "Sr5Ga2Bi6", "space_group": "Pbam", "property": "relaxed structure and formation energy", "method": {"name": "r²SCAN+rVV10", "program": "dft"}, "notes": ["A learned potential took the relaxation's first steps, and DFT finished it. No distortion of lower symmetry was looked for, except any that an order of spins or orbitals brings, so the crystal may be unstable against one.", "The hull is built from a list of measured and predicted phases of these elements, in the same method. Most of those were relaxed by a learned potential and then loosely by DFT, which in a few left the potential's cell as it was.", "Without spin–orbit coupling, which lowers free atoms of Tl, Pb, Bi and Po, the cohesive energy is too high.", "A label such as Sr1 counts that element's sites, in the structure's order."], "caution": "Some of these results are doubtful; see the notes after them.", "structure": {"cell": {"a": 12.905, "b": 14.795, "c": 4.675}, "sites": [["Sr", "2a", 0, 0, 0], ["Sr", "4g", 0.0918, 0.2479, 0], ["Sr", "4g", 0.168, 0.5221, 0], ["Ga", "4h", 0.1743, 0.7096, 0.5], ["Bi", "4g", 0.1628, 0.8183, 0], ["Bi", "4h", 0.0178, 0.3988, 0.5], ["Bi", "4h", 0.1567, 0.0913, 0.5]], "relaxed_in": "r²SCAN+rVV10", "before_relaxation": {"source": "a calculated one from the Alexandria database", "space_group": "Pbam", "cell": {"a": 13.082, "b": 15.002, "c": 4.748}, "sites": [["Sr", "2a", 0, 0, 0], ["Sr", "4g", 0.0926, 0.2479, 0], ["Sr", "4g", 0.168, 0.5239, 0], ["Ga", "4h", 0.1749, 0.7103, 0.5], ["Bi", "4g", 0.1624, 0.8187, 0], ["Bi", "4h", 0.0178, 0.399, 0.5], ["Bi", "4h", 0.1556, 0.0911, 0.5]]}}, "values": {"formation_energy_eV_per_atom": -0.814, "energy_above_hull_meV_per_atom": 12, "cohesive_energy_eV_per_atom": 3.2, "band_gap_eV": 0.0, "states_at_fermi_level_per_eV_per_atom": 0.07, "unenhanced_sommerfeld_coefficient_mJ_per_K2_per_mol_of_atoms": 0.17, "density_g_per_cm3": 6.81, "volume_Å3_per_atom": 34.33, "magnetic_order": "none", "formation_energy_with_spin_orbit_eV_per_atom": -0.807, "band_gap_with_spin_orbit_eV": 0.0, "states_at_fermi_level_with_spin_orbit_per_eV_per_atom": null, "dimensions_of_bonding": 3, "is_polar": false, "nearest_neighbours_Å": {"Ga–Bi": 2.8, "Sr–Bi": 3.33}, "neighbours": {"Sr1": "6 Bi (4 at 3.37 and 2 at 3.41 Å) and 2 Sr at 3.85 Å", "Sr2": "6 Bi at 3.33 to 3.43 Å, 1 Sr at 3.85 Å and 2 Ga at 3.86 Å", "Sr3": "7 Bi at 3.41 to 3.72 Å and 2 Ga at 3.63 Å [1 more Bi at 4.38 Å]", "Ga": "4 Bi (1 at 2.80, 2 at 2.84 and 1 at 2.95 Å) and 4 Sr (2 at 3.63 and 2 at 3.86 Å)", "Bi1": "2 Ga at 2.84 Å (111° apart) and 4 Sr at 3.33 to 3.72 Å [1 more Sr at 4.38 Å]", "Bi2": "1 Ga at 2.95 Å, 1 Bi at 3.03 Å and 6 Sr (2 at 3.37, 2 at 3.54 and 2 at 3.55 Å)", "Bi3": "1 Ga at 2.80 Å and 6 Sr (2 at 3.37, 2 at 3.40 and 2 at 3.41 Å)"}, "lowest_mixture_of_other_formulas": [{"formula": "Sr2Bi3", "space_group": "Pnna", "share_of_atoms": 0.513, "formation_energy_eV_per_atom": -0.855, "structure_is_from": "the Materials Project"}, {"formula": "Sr3GaBi3", "space_group": "Cmce", "share_of_atoms": 0.359, "formation_energy_eV_per_atom": -0.903, "structure_is_by_analogy": true}, {"formula": "SrGa4", "space_group": "I4/mmm", "share_of_atoms": 0.128, "formation_energy_eV_per_atom": -0.492, "structure_is_from": "the Materials Project"}], "energy_above_that_mixture_meV_per_atom": 12}, "notes_on_the_results": {"notes": ["The values with spin–orbit coupling rest on a further run, with no atom moved. All the others leave it out. Its states at the Fermi level have no value with spin–orbit coupling, since the further runs, on their own k-points, don't agree well enough with the ground state.", "The states at the Fermi level are averaged over about 0.1 eV. Its bands overlap so little that this average may be what gives it most of them, so they and the Sommerfeld coefficient are only rough.", "The formation energy is relative to fcc Sr (ferromagnetic in r²SCAN+rVV10, unlike the real metal; the moments lower that metal by about 8 meV per Sr atom), α-Ga and rhombohedral Bi.", "Another structure of this formula, one built by analogy with a form of Sr₅In₂Bi₆, in space group Pbam too, lies 3 meV per atom above the crystal, which counts as a tie, and has nearly the same volume.", "No moments survive from a start with parallel spins.", "It has no gap, as the valence and conduction bands overlap, by at least 0.09 eV.", "With spin–orbit coupling it has no gap, as the valence and conduction bands overlap by at least 0.08 eV. Without it there is none, as they overlap by at least 0.09 eV. The two overlaps come from different k-points, so a change in them needn't all be the coupling's.", "Its bands, in r²SCAN+rVV10, touch or overlap only slightly, and that functional can close a real gap."], "on_the_method": {"known_error": "On compounds with a large volume per atom in our tests, it missed measured formation enthalpies by 0.06 eV per atom and volumes by 1.7% on average. Its competing phases and elements may have used any of our builds. Put on one zero, their energies agreed within 0.13 meV per atom in nine of ten, but about one magnetic run in fifty ended in another state."}}, "run_times": {"relaxation_and_ground_state": ["The learned potential PET-MAD, first guess at the structure, which DFT may not use (26 atoms): 10 s on 4 vCPUs (Intel Xeon).", "r²SCAN+rVV10 single point, 4 runs (26 atoms): from 7 s (40 k-points, light settings) to 26 s (40 k-points, spin-polarised, light settings) on 16 vCPUs, summing to 61 s.", "r²SCAN+rVV10 relaxation (26 atoms, 60 k-points, 9 steps): 31 s on 16 vCPUs (AMD EPYC).", "r²SCAN+rVV10 single point with band energies, 3 runs (26 atoms, 48 k-points): from 29 s (bands at 10 k-points) to 86 s (bands at 74 k-points) on 16 vCPUs (Intel Xeon), summing to 2.7 min.", "r²SCAN+rVV10 single point with density of states (26 atoms, 24 k-points, 192-point k-mesh for the density of states): 1.7 min on 16 vCPUs (Intel Xeon).", "r²SCAN+rVV10+SOC single point with density of states (26 atoms, 24 k-points, 192-point k-mesh for the density of states): 2.4 min on 16 vCPUs (Intel Xeon).", "r²SCAN+rVV10+SOC single point with band energies (26 atoms, 24 k-points, bands at 14 k-points): 83 s on 16 vCPUs (Intel Xeon).", "Together these used 2.6 vCPU-hours."]}}